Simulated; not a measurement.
{"formula": "CuSn2SeS3", "space_group": "R-3m", "property": "plasma frequency and Fermi velocity", "method": {"name": "r²SCAN", "program": "The DFT code and BoltzTraP2 26.3.1", "known_error": "In our tests on 28 metals, its plasma frequencies missed the measured ones by 13% in the median and were mostly too high, most of all in the magnets Fe and FeSn, at 1.7 and 2.6 times the measured."}, "notes": ["BoltzTraP2 interpolated the bands from 85 irreducible k-points. The sums over the Fermi surface are at 300 K, without spin–orbit coupling. The plasma frequency is Drude's, unscreened. All electrons are taken to have one mean free path λ, which isn't calculated. Correlations that make electrons heavier are left out."], "caution": "The crystal's structure or ground state is in some doubt; see the notes after the results.", "values": {"plasma_frequency_eV": 3.1, "rms_fermi_velocity_1e5_m_per_s": 4.54, "resistivity_times_mean_free_path_1e-16_ohm_m2": 24.4, "lowest_plasma_frequency_eV": 2.81, "highest_plasma_frequency_eV": 3.23, "resistivity_times_mean_free_path_along_best_axis_1e-16_ohm_m2": 22.4, "resistivity_times_mean_free_path_along_worst_axis_1e-16_ohm_m2": 29.9}, "structure": {"cell": {"a": 7.579, "c": 18.628}, "sites": [["Cu", "6c", 0, 0, 0.3924], ["Sn", "3a", 0, 0, 0], ["Sn", "9d", 0.5, 0, 0.5], ["Se", "6c", 0, 0, 0.2554], ["S", "18h", 0.1649, 0.8351, 0.0863]], "relaxed_in": "r²SCAN", "starting_structure": "a calculated one from the Alexandria database"}, "ground_state": {"method": "r²SCAN", "program": "dft", "energy_above_hull_meV_per_atom": 50, "magnetic_order": "none"}, "notes_on_the_results": {"notes": ["The plasma frequency is 3.23 eV in the ab plane and 2.81 along c, with a root mean square of 3.10. On their own k-mesh, these sums have 0.39 states per eV and atom at the Fermi level.", "The resistivity times λ is 22.4 × 10⁻¹⁶ Ω m² in the ab plane and 29.9 along c, with a harmonic mean of 24.4.", "The remaining notes are on the crystal's structure and ground state.", "Started from a learned potential's guess instead, DFT relaxes the crystal into another form, with space group R-3m and 24.22 Å³ per atom, which is 25 meV per atom lower, and which the energy above the hull doesn't count."]}, "run_times": {"this_property": ["r²SCAN single point with band energies, 3 runs (14 atoms, 196 k-points): from 8 s (bands at 32 k-points) to 36 s (bands at 320 k-points) on 16 vCPUs (AMD EPYC), summing to 56 s.", "BoltzTraP2, band interpolation and Boltzmann transport, 2 runs (14 atoms, 4 bands): 2 s (32 irreducible k-points) and 2 s (85 irreducible k-points) on 4 vCPUs (Intel Xeon).", "Together these used 15 vCPU-minutes."]}}